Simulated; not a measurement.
{"formula": "Ag2WTe4O12", "space_group": "C2/c", "property": "relaxed structure and formation energy", "method": {"name": "r²SCAN", "program": "our DFT code", "known_error": "On oxides and halides in our tests, it missed measured formation enthalpies by 0.07 eV per atom and volumes by 1% on average. Its competing phases and elements may have used any of our builds. Put on one zero, their energies agreed within 0.13 meV per atom in nine of ten, but about one magnetic run in fifty ended in another state."}, "notes": ["A learned potential took the relaxation's first steps, and DFT finished it. No distortion of lower symmetry was looked for, except any that an order of spins or orbitals brings, so the crystal may be unstable against one.", "The values with spin–orbit coupling rest on a further run, with no atom moved. All the others leave it out. In our tests on six compounds, our DFT code and VASP differed by 0.01 eV per atom on average in the coupling's effect on the formation energy.", "The hull is built from a list of measured and predicted phases of these elements, in the same method. Most of those were relaxed by a learned potential and then loosely by DFT, which in a few left the potential's cell as it was.", "In our tests the cohesive energies of 22 transition metals missed by 0.4 eV per atom on average, and a compound carries its elements' errors in proportion.", "A label such as Te1 counts that element's sites, in the structure's order.", "The formation energy is relative to fcc Ag, bcc W, trigonal Te and O₂ molecules.", "Our list of phases has no other structure of this formula, so none was compared.", "r²SCAN puts Cu's and Ag's filled d levels too high, so such a compound's gap is typically 0.8 to 1.5 eV too narrow, and can close.", "With spin–orbit coupling a gap in r²SCAN is usually too narrow, so it needn't be nearer the real one than the gap without."], "caution": "Some of these results are doubtful; see the notes after them.", "structure": {"cell": {"a": 17.688, "b": 5.711, "c": 11.513, "beta": 104.84}, "sites": [["Ag", "8f", 0.2146, 0.2268, 0.2681], ["W", "4e", 0, 0.338, 0.25], ["Te", "8f", 0.0919, 0.2131, 0.5962], ["Te", "8f", 0.1554, 0.3257, 0.9329], ["O", "8f", 0.0114, 0.3768, 0.6354], ["O", "8f", 0.0219, 0.1417, 0.1447], ["O", "8f", 0.108, 0.4, 0.3346], ["O", "8f", 0.1557, 0.1551, 0.7513], ["O", "8f", 0.1559, 0.4882, 0.5822], ["O", "8f", 0.2457, 0.0685, 0.0727]], "relaxed_in": "r²SCAN", "before_relaxation": {"source": "a guess, made by putting other elements into another crystal's structure, and relaxing or resizing it with learned potentials", "space_group": "C2/c", "cell": {"a": 17.486, "b": 5.758, "c": 11.483, "beta": 104.5}, "sites": [["Ag", "8f", 0.2141, 0.227, 0.2692], ["W", "4e", 0, 0.3398, 0.25], ["Te", "8f", 0.0919, 0.2076, 0.5976], ["Te", "8f", 0.1554, 0.3255, 0.936], ["O", "8f", 0.0103, 0.3772, 0.6347], ["O", "8f", 0.0229, 0.1443, 0.1446], ["O", "8f", 0.1089, 0.4009, 0.334], ["O", "8f", 0.1559, 0.1539, 0.7538], ["O", "8f", 0.1585, 0.4795, 0.583], ["O", "8f", 0.2434, 0.0742, 0.072]]}}, "values": {"formation_energy_eV_per_atom": -1.203, "energy_above_hull_meV_per_atom": 0, "cohesive_energy_eV_per_atom": 4.2, "band_gap_eV": 2.87, "gap_is_direct": false, "least_direct_gap_eV": 2.88, "density_g_per_cm3": 6.51, "volume_Å3_per_atom": 14.79, "magnetic_order": "none", "formation_energy_with_spin_orbit_eV_per_atom": -1.187, "band_gap_with_spin_orbit_eV": 2.74, "least_direct_gap_with_spin_orbit_eV": 2.75, "dimensions_of_bonding": 3, "is_polar": false, "nearest_neighbours_Å": {"W–O": 1.76, "Te–O": 1.85, "Ag–O": 2.4}, "neighbours": {"Ag": "7 O at 2.40 to 2.78 Å and 2 Ag at 3.19 Å", "W": "6 O (2 at 1.76, 2 at 1.94 and 2 at 2.14 Å) [WO₆ octahedron, uneven bonds, angles 78 to 101°]", "Te1": "3 O (1 at 1.85, 1 at 1.88 and 1 at 1.97 Å) [TeO₃ trigonal pyramid]", "Te2": "5 O (3 at 1.87 to 2.02 and 2 at 2.31 to 2.45 Å)", "O1": "1 Te at 1.85 Å and 1 W at 2.14 Å (Te–O–W 137°)", "O2": "1 W at 1.76 Å", "O3": "1 W at 1.94 Å, 1 Te at 1.99 Å (W–O–Te 130°) and 1 Ag at 2.42 Å", "O4": "2 Te at 1.88 and 2.31 Å and 2 Ag at 2.40 and 2.45 Å", "O5": "2 Te at 1.97 and 2.02 Å (128° apart) and 2 Ag at 2.68 and 2.78 Å", "O6": "2 Te at 1.87 and 2.45 Å and 2 Ag at 2.61 and 2.65 Å"}, "shortest_distances_of_other_pairs_Å": {"Ag–W": 3.8}, "lowest_mixture_of_other_formulas": [{"formula": "TeO2", "space_group": "P4_32_12", "share_of_atoms": 0.526, "formation_energy_eV_per_atom": -1.056, "structure_is_from": "the Materials Project"}, {"formula": "WO3", "space_group": "Pbcn", "share_of_atoms": 0.21, "formation_energy_eV_per_atom": -2.313, "structure_is_from": "the Materials Project"}, {"formula": "AgTeO3", "space_group": "P2_1/c", "share_of_atoms": 0.146, "formation_energy_eV_per_atom": -0.803, "structure_is_from": "the Materials Project"}, {"formula": "Ag13O6Te", "space_group": "Fm-3c", "share_of_atoms": 0.117, "formation_energy_eV_per_atom": -0.331, "structure_is_by_analogy": true}], "energy_above_that_mixture_meV_per_atom": -4}, "notes_on_the_results": {"notes": ["Through its 7 O, Ag shares faces with 2 Ag, edges with 4 Te, and corners with 1 W and 5 Te. Through its 6 O, W shares corners with 2 Ag and 4 Te. Through its 3 O, Te1 shares an edge with 1 Ag, and corners with 2 Ag, 1 W and 2 Te (Te–O–Te 128 to 130°). Through its 5 O, Te2 shares edges with 3 Ag and 1 Te, and corners with 3 Ag, 1 W and 2 Te (Te–O–Te 128 to 130°).", "The relaxed crystal is itself among the listed phases, one built by analogy with a form of Ag₂MoTe₄O₁₂.", "No moments survive from a start with parallel spins.", "The band gap is indirect, from a point near k = (0, 0.55, 0) to a point near k = (0.88, 0.29, 0.05). At their nearest, the two edges' k-points lie 0.18 Å⁻¹ apart. The least direct gap lies at a point near k = (0.05, 0.49, −0.16). Here k is in the reciprocal axes of the conventional cell.", "Its band edges weren't searched for again with spin–orbit coupling, so its gap with that may be too wide."]}, "run_times": {"relaxation_and_ground_state": ["The learned potential PET-MAD, first guess at the structure, which DFT may not use (38 atoms): 15 s on 4 vCPUs (Intel Xeon).", "Our DFT code, r²SCAN single point, 2 runs (38 atoms): 12 s (80 k-points) and 22 s (25 k-points, spin-polarised) on 16 vCPUs.", "Our DFT code, r²SCAN single point (38 atoms, 15 k-points): 32 s on 4 vCPUs (Intel Xeon).", "Our DFT code, r²SCAN relaxation (38 atoms, 25 k-points, 10 steps): 44 s on 16 vCPUs (Intel Xeon).", "Our DFT code, r²SCAN single point with band energies, 3 runs (38 atoms, 25 k-points): from 15 s (bands at 55 k-points) to 89 s (bands at 70 k-points) on 16 vCPUs, summing to 2.0 min.", "Our DFT code, r²SCAN+SOC single point with band energies (38 atoms, 15 k-points, bands at 13 k-points): 60 s on 16 vCPUs (Intel Xeon).", "Together these used 73 vCPU-minutes."]}}